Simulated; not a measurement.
{"formula": "K2PbNi(NO2)6", "space_group": "Fm-3", "property": "surface energy and band edges", "of": {"face": "(1 0 0)", "termination": "2 O, with half a plane of K at 0.08 Å and N at 0.64 Å beneath it as cut"}, "method": {"name": "r²SCAN+U (U = 2.4 eV on Ni) on a slab, with HSE06 for the band edges that are marked so", "program": "dft", "known_error": "Magnets with a gap are untested, and on ten faces of other crystals ionisation energies were on average 0.8 eV too low in r²SCAN and 0.4 eV off in HSE06, and up to 1.7 and 1.1 too low. No slab in those tests had a U."}, "notes": ["The slab was started in the crystal's magnetic order, and no other was tried at the face.", "The band edges are the crystal's own, and leave out the face's states in the gap.", "The moments are sizes, for each element's outermost atoms, however deep those lie. Each is within a sphere whose radius is about 0.4 of its atom's shortest bond, so a change in that bond at the face changes the value by that alone.", "The cut isn't flat, but goes round some atoms.", "The cut breaks 21.5 K–O (3.08 Å) and 7.2 Pb–O (2.77 Å) bonds per nm², for the two new faces together.", "With a U, the d or f electrons at a face may have several states, and no other was sought.", "The slab is bare and stoichiometric. A learned potential (PET-OMat) chose its cut and starting positions, from which r²SCAN+U relaxed it, with its middle held. A reconstruction may have been missed.", "The remaining notes are on the crystal's structure and ground state.", "In our tests on oxides of divalent Mn or Ni, the gap in r²SCAN with a U was mostly too narrow, by up to 1.8 eV.", "r²SCAN+U can choose the wrong magnetic order, or give one to a crystal that really has none."], "caution": "The crystal's structure or ground state is in some doubt; see the notes after the results.", "structure": {"cell": {"a": 10.564}, "sites": [["K", "8c", 0.25, 0.25, 0.25], ["Pb", "4a", 0, 0, 0], ["Ni", "4b", 0.5, 0.5, 0.5], ["N", "24e", 0.303, 0, 0], ["O", "48h", 0, 0.1009, 0.2422]], "relaxed_in": "r²SCAN+U (U = 2.4 eV on Ni)", "starting_structure": "a measured one from the Crystallography Open Database", "slab": {"atoms": 66, "thickness_A": 15.8, "surface_cell": {"a": 7.47, "b": 7.47, "gamma": 90.0}}}, "values": {"surface_energy_J_per_m2": 0.3, "ionisation_energy_eV": 5.69, "electron_affinity_eV": 3.8, "ionisation_energy_hse06_eV": 6.47, "electron_affinity_hse06_eV": 3.23, "gap_at_face_eV": 1.17, "filled_surface_states_above_valence_top_eV": 0.49, "empty_surface_states_below_conduction_bottom_eV": 0.23, "tensile_surface_stress_averaged_over_directions_N_per_m": 0.2, "outer_atoms_move_out_from_slab_middle_A": {"O": 0.0}, "moment_within_spheres_of_topmost_atoms_μB": {"Ni": 1.58}, "their_moment_within_spheres_in_the_crystal_μB": {"Ni": 1.59}}, "ground_state": {"method": "r²SCAN+U", "program": "dft", "energy_above_hull_meV_per_atom": 112, "magnetic_order": "ferromagnetic", "kind_of_order_is_decided_in_this_method": false}, "notes_on_the_results": {"notes": ["The values leave out spin–orbit coupling, which takes the crystal's gap from 1.89 to 1.87 eV, and can move both band edges.", "The remaining notes are on the crystal's structure and ground state.", "The magnetic order is undecided, since the lowest states are too close to rank with confidence. The spins lie 7.5 Å or more apart and hardly couple, so they would be paramagnetic at all but the lowest temperatures.", "The gap depends on the order: in r²SCAN+U and on the same k-points, another state, with opposed spins and no net moment, has a gap that is 0.23 eV wider."]}, "run_times": {"this_property": ["The learned potential PET-OMat, first guess at the structure, which DFT may not use (22 atoms): 10 s on 4 vCPUs (AMD EPYC).", "The learned potential PET-OMat, screening and relaxations of candidate slabs, 4 runs: from 2.9 min (at most 96 atoms, 1 face) to 8.7 min (at most 200 atoms, 5 faces) on 16 vCPUs (AMD EPYC), summing to 23 min.", "r²SCAN+U relaxation in a fixed cell, 6 runs (spin-polarised, cell with vacuum): from 61 s (66 atoms, 9 k-points, 5 steps) to 4.4 min (110 atoms, 9 k-points, 8 steps) on 16 vCPUs, summing to 14 min.", "r²SCAN+U single point, 9 runs (spin-polarised): from 28 s (44 atoms, 4 k-points, cell with vacuum) to 5.2 min (132 atoms, 12 k-points, cell with vacuum) on 16 vCPUs (Intel Xeon), summing to 16 min.", "r²SCAN+U single point, 2 runs (22 atoms, spin-polarised): 26 s (45 k-points) and 63 s (108 k-points) on 4 vCPUs (Intel Xeon).", "r²SCAN+U single point with band energies, 3 runs (spin-polarised, cell with vacuum): from 1.8 min (66 atoms, 9 k-points, bands at 20 k-points) to 4.4 min (132 atoms, 12 k-points, bands at 17 k-points) on 16 vCPUs, summing to 10 min.", "r²SCAN+U single point with band energies (22 atoms, 3×3×3 k-mesh, bands at 1 k-point, spin-polarised): 11 s on 4 vCPUs (Intel Xeon).", "HSE06 single point with band energies (22 atoms, 3×3×3 k-mesh, bands at 1 k-point, spin-polarised): 15 s on 16 vCPUs (AMD EPYC).", "HSE06 single point with band energies (22 atoms, 3×3×3 k-mesh, bands at 1 k-point, spin-polarised): 41 s on 16 vCPUs (AMD EPYC).", "HSE06 single point, 2 runs (spin-polarised, cell with vacuum): 2.5 min (44 atoms, 4 k-points) and 12 min (66 atoms, 6 k-points) on 16 vCPUs (Intel Xeon).", "Together these used 21 vCPU-hours.", "These runs were for 3 cuts of its faces together."]}}